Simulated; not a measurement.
{"formula": "NbO(PO4)", "space_group": "P4/n", "property": "Seebeck coefficient against doping and temperature", "of": {"carriers": "holes"}, "method": {"name": "Boltzmann equation at a constant relaxation time, on r²SCAN's bands with spin–orbit coupling", "program": "The DFT code and BoltzTraP2 26.3.1", "known_error": "In our only tests with gaps over 1 eV in r²SCAN, on three oxides and TiCoSb, whose gaps reach 2.2 eV, it fell short of all 14 measured coefficients, typically by a third."}, "notes": ["BoltzTraP2 interpolated the bands from 210 k-points that symmetry leaves distinct, and misses further points near the edges by about 2 meV.", "Each mass is that of one parabolic band with as many holes and the same conductivity or Seebeck coefficient.", "The values without an axis are for grains of all orientations side by side.", "While one sign of carrier conducts, the coefficient depends on how the relaxation time changes with energy, and not on its length. The second set of values has scattering in proportion to the density of states, which in doped crystals missed measurements by more, nearly always falling short, and sometimes had the wrong sign.", "Doping only moves the Fermi level in the static crystal's bands, which is crude at 10²¹ per cm³. Phonon drag and polarons are left out, and whether the crystal can be so doped or so heated isn't calculated.", "The remaining notes are on the crystal's structure and ground state.", "In a wide-gap oxide of Ti, V, Nb, Ta, Mo or W, the gap in r²SCAN is typically 0 to 15% below the measured edge of absorption, by our tests."], "caution": "Some of these results are doubtful; see the notes after them.", "values": {"net_doping_per_cm3": [1e+18, 1e+19, 1e+20, 1e+21], "seebeck_coefficient_microvolt_per_K": {"300 K": [751, 553, 356, 167], "600 K": [825, 626, 428, 232], "900 K": [863, 665, 467, 270]}, "seebeck_coefficient_with_scattering_by_density_of_states_microvolt_per_K": {"300 K": [691, 493, 299, 130], "600 K": [794, 596, 398, 209], "900 K": [847, 648, 451, 257]}, "seebeck_coefficient_by_axis_microvolt_per_K": {"a": {"300 K": [742, 543, 346, 158], "600 K": [821, 623, 425, 231], "900 K": [865, 667, 468, 272]}, "c": {"300 K": [764, 566, 369, 177], "600 K": [829, 630, 432, 234], "900 K": [861, 663, 465, 266]}}, "conductivity_over_relaxation_time_1e18_per_ohm_m_s": {"300 K": [0.011, 0.11, 1.1, 10], "600 K": [0.009, 0.09, 0.89, 8.6], "900 K": [0.0079, 0.079, 0.79, 7.7]}, "conductivity_over_relaxation_time_by_axis_1e18_per_ohm_m_s": {"a": {"300 K": [0.0093, 0.093, 0.92, 8.3], "600 K": [0.0073, 0.073, 0.72, 6.9], "900 K": [0.0064, 0.064, 0.64, 6.2]}, "c": {"300 K": [0.014, 0.14, 1.4, 14], "600 K": [0.012, 0.12, 1.2, 12], "900 K": [0.011, 0.11, 1.1, 11]}}, "fermi_level_below_the_valence_band_top_eV": {"300 K": [-0.16, -0.1, -0.04, 0.03], "600 K": [-0.38, -0.26, -0.14, -0.01], "900 K": [-0.61, -0.43, -0.25, -0.07]}, "conductivity_mass_in_electron_masses": {"300 K": [2.6, 2.6, 2.6, 2.8], "600 K": [3.1, 3.1, 3.2, 3.3], "900 K": [3.6, 3.6, 3.6, 3.7]}, "seebeck_mass_in_electron_masses": {"300 K": [7.4, 7.4, 7.4, 7.2], "600 K": [6.5, 6.5, 6.5, 6.3], "900 K": [5.8, 5.8, 5.8, 5.7]}, "highest_power_factor_over_relaxation_time_1e10_W_per_m_K2_s": {"300 K": 28, "600 K": 47, "900 K": 56}, "doping_at_that_power_factor_per_cm3": {"300 K": 1e+21, "600 K": 1e+21, "900 K": 1e+21}, "seebeck_coefficient_at_that_power_factor_microvolt_per_K": {"300 K": 167, "600 K": 232, "900 K": 270}, "gap_of_these_bands_eV": 3.82}, "structure": {"origin_choice": 2, "cell": {"a": 6.419, "c": 4.103}, "sites": [["Nb", "2c", 0.25, 0.25, 0.2813], ["P", "2a", 0.25, 0.75, 0], ["O", "2c", 0.25, 0.25, 0.7098], ["O", "8g", 0.0561, 0.7302, 0.786]], "relaxed_in": "r²SCAN", "starting_structure": "a measured one from the Crystallography Open Database"}, "ground_state": {"method": "r²SCAN", "program": "dft", "energy_above_hull_meV_per_atom": 0, "magnetic_order": "none"}, "notes_on_the_results": {"notes": ["The bands have a gap of 3.82 eV, against a gap of 3.82 eV without spin–orbit coupling.", "Within 0.3 eV of their top, the valence bands have maxima at Γ (one valley), at R (2 valleys, shared by 2 bands, 0.01 eV lower), at a point near k = (0.07, 0.08, 0.5) (one valley, 0.10 eV lower), at Z (one valley, 0.14 eV lower) and further off at other points. Here k is in the reciprocal axes of the conventional cell. Valleys with a barrier of under 15 meV between them count as one.", "The highest power factor is sought among the dopings of 10¹⁷ to 10²¹ per cm³ that give the coefficient the carriers' own sign, and leave the Fermi level within 0.5 eV of the gap. At 300, 600 and 900 K it is still rising at one of those limits."]}, "run_times": {"this_property": ["r²SCAN+SOC single point with band energies, 2 runs (14 atoms, 54 k-points): 14 s (bands at 39 k-points) and 38 s (bands at 211 k-points) on 16 vCPUs (Intel Xeon).", "BoltzTraP2, band interpolation and Boltzmann transport (14 atoms, 16 bands, 210 irreducible k-points): 4 s on 4 vCPUs (AMD EPYC).", "BoltzTraP2, band interpolation and search for valleys (14 atoms, 16 bands, 210 irreducible k-points): 2 s on 4 vCPUs (AMD EPYC).", "Together these used 14 vCPU-minutes."]}}